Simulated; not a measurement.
{"formula": "LiZrNiAl", "space_group": "F-43m", "property": "orbital make-up of the electronic states", "method": {"name": "r²SCAN, with Löwdin's projections of the states", "program": "our DFT code", "known_error": "In our tests on 61 crystals, our DFT code and VASP agreed within 0.05 eV on a centre and 1 point on a share nine times in ten, but another choice of orbitals often changes a share by 10 to 60% of itself, and typically moves a centre by 0.1 eV, or by 0.3 for an early metal's d and 0.7 for a metal's p."}, "notes": ["Our DFT code projects the states on free atoms' orbitals, made orthogonal by Löwdin's method, and our own script averages over energy, so counts and shares are approximate.", "A shell's centre is the mean energy of the middle 80% of its filled states, over all its element's atoms, and its marks are the means around their 10% and 90% points. Its count includes its share of the bonds, so a formally empty shell has one too.", "Energies are from the valence-band top, and states are counted down to −12 eV, or −17 for Zr 4d and Al 3p. A shell may have gaps between its marks, so its centre is a mean and needn't be a level. Weight in a distant band can pull a mark far out, and the centre too.", "The shares of the highest filled and the lowest empty state are means over any states that are degenerate with them. Those within 0.3 eV can differ, since a flatter band nearby can outweigh that state.", "The rest of the states lies in shells that aren't named, such as most elements' outer s, or in no orbital, as between the atoms. Most metals' empty p shells aren't projected on, so their neighbours' counts and shares take in part of that weight.", "The remaining notes are on the crystal's structure and ground state.", "In an intermetallic compound, boride, carbide or silicide of a transition metal, the gap in r²SCAN can be too wide as well as too narrow."], "values": {"filled_shells": {"Zr 4d": {"electrons_per_atom": 3.3, "centre_eV": -1.59, "lower_mark_eV": -4.1, "upper_mark_eV": -0.2}, "Ni 3d": {"electrons_per_atom": 8.8, "centre_eV": -1.8, "lower_mark_eV": -2.6, "upper_mark_eV": -0.9}, "Al 3p": {"electrons_per_atom": 2.8, "centre_eV": -1.86, "lower_mark_eV": -3.9, "upper_mark_eV": -0.2}}, "shares_within_0.3_eV_of_the_valence_band_top_percent": {"Zr 4d": 37, "Al 3p": 31, "Ni 3d": 24, "the rest": 7}, "shares_within_0.3_eV_of_the_conduction_band_bottom_percent": {"Zr 4d": 40, "Ni 3d": 38, "Al 3p": 14, "the rest": 8}, "shares_of_the_highest_filled_state_percent": {"Al 3p": 48, "Ni 3d": 40, "the rest": 12}, "shares_of_the_lowest_empty_state_percent": {"Ni 3d": 44, "Zr 4d": 34, "Al 3p": 13, "the rest": 9}}, "structure": {"cell": {"a": 6.128}, "sites": [["Li", "4a", 0, 0, 0], ["Zr", "4c", 0.25, 0.25, 0.25], ["Ni", "4b", 0.5, 0.5, 0.5], ["Al", "4d", 0.75, 0.75, 0.75]], "relaxed_in": "r²SCAN", "starting_structure": "a calculated one from the Alexandria database"}, "ground_state": {"method": "r²SCAN", "program": "our DFT code", "energy_above_hull_meV_per_atom": 0, "magnetic_order": "none"}, "run_times": {"this_property": ["Our DFT code, r²SCAN single point with density of states (4 atoms, 8×8×8 k-mesh, 16×16×16 k-mesh for the density of states): 9 s on 4 vCPUs (AMD EPYC)."]}}